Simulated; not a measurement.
{"what": "The least recoil energy that knocks F off a surface, as in sputtering and in the ion step of plasma atomic layer etching", "surface": "fluorinated monoclinic ZrO₂(-111), with 18.0 F per nm²", "kick": "It's given to the F atom, 25° from the outward normal, towards one azimuth that was drawn at random from those with no atom straight ahead.", "series": "Other records change the material, its ending, the modifier, its coverage, the kicked atoms or the angle.", "method": "Born–Oppenheimer molecular dynamics in plane-wave PAW DFT, with r²SCAN in VASP, a cutoff of 400 eV and no dipole correction. It has Γ alone, Gaussian smearing of 0.08 eV, whose free energy it follows, and the PAW files F, O and Zr_sv.", "search": "The kicked atoms are given one common velocity, and the rest start still, at 0 K. Velocity Verlet moves them on VASP's forces, with no thermostat and a time step that keeps each move under about 0.1 Å. As bonds stretch, the electrons are solved again from spin-polarised starts, and a lower state is taken. A trial near the threshold then goes back to about where that state became the lower. The energy that it still gains is added to the outward motion of the kicked atoms and their ligands. A trial ends once the leading atom has turned back, or has come clear, with whatever it carries, by 2.5 Å more than the covalent radii's sum and at least 4 Å, or by 0.8 Å less once it's over the whole slab and pulled by under 0.2 eV/Å. One that does neither in 1.6 ps or 700 steps, or that nears the slab's next image, counts as not leaving. One that is clear counts as leaving if it has energy to spare. That is its kinetic energy along the normal, less the binding that remains and the numerical drift of the total energy, of which a hot molecule, or one with atoms that weren't kicked, is charged only its rise's share. The binding comes from the slab and the fragment calculated apart, each neutral and as it stands. Kicks are tried until one that takes it off and one that doesn't lie within 6%. That assumes that a stronger kick never does less, which can fail where the atom runs into others or can take them with it. Where that seemed likely, a weaker kick was tried too.", "limits": "This is one site and one direction, and counts only the first flight. What leaves is taken to be neutral, and the electrons stay in their lowest state that was found. Their total spin is free to change, which a real flight may be too quick for, and would then cost more. There are no vibrations, which would spread the threshold, and no spin–orbit coupling, which would lower it for a heavy open-shell atom. It isn't the ion energy at which sputtering begins, since an ion passes on only part of its energy, and that has to be turned outwards.", "check_against_measurements": "Three thresholds in r²SCAN were checked against electron-beam damage. A threshold's largest part is the energy to free an atom, which was checked by 24 elements' cohesive energies, without zero-point or spin–orbit terms. In r²SCAN those are a mean of 0.36 eV (6%) off, and the differences between elements 0.51 eV (25%), of which 94% have the right sign. The three thresholds meet the marks that were set beforehand, and those differences miss theirs, of 20%. Neither check has a surface of this sort, so it's unchecked.", "slab": "Zr₃₆F₄₈O₄₈, over 133 Å². The slab was cut from the bulk crystal, with 3 trilayers, of which the lowest is held. Some of the top layer's O were each exchanged for two F, at places that were sought with the learned potential PET-MAD and ranked in r²SCAN+rVV10. That layer is an oxyfluoride, with about a quarter of the F below the surface. Its back has the same ending, which is held too. A search found a rearranged form of the unmodified surface that r²SCAN+rVV10 puts 1.83 eV a cell lower, which wasn't used. Its lattice is r²SCAN+rVV10's, from our DFT code. Its free atoms were relaxed in r²SCAN in VASP, to a largest force of 0.03 eV/Å.", "threshold_in_r²SCAN": {"eV": 8.38, "between_eV": [8.113, 8.559], "found": "where the spare energy vanishes, by interpolation", "the_F_leaves_just_above_it_as": "F", "ratio_to_the_frozen_removal_energy": 1.27, "note": "After a kick of 8.113 eV, F comes clear, but too slowly along the normal to get away. It then still has 1.2 eV of sideways motion, and wasn't followed further, so it might bounce off, and a kick under this threshold remove it in the end."}, "the_kicked_atoms": {"about": "In r²SCAN, before the kick. Bonds are judged by distance, up to 1.25 times the covalent radii's sum, but none is counted between a compound's cations, and only one for an H on a non-metal. Bader's charges scatter by about 0.1 e between like atoms.", "kicked_mass_Da": 19.0, "depth_of_the_F_under_the_highest_atom_Å": 0.0, "bonds_to_the_rest_Å": {"F–Zr": [1.9]}, "Bader_charges_e": {"the_kicked_F": -0.64, "mean_of_the_atoms_that_hold_it": {"Zr": 2.77}}, "the_slab's_gap_on_these_k_points_eV": 4.7}, "frozen_removal_energy": {"about": "The energy to take the kicked atoms far away with every atom frozen, theirs and the slab's, as single points on the r²SCAN structure. The slab and the free atoms are each neutral, and each the lowest that a few starting spins led to. The other methods start from r²SCAN's electronic states, and only rVV10 has long-range dispersion. Nothing relaxes, so it's more than a desorption energy.", "eV": {"r²SCAN": 6.61, "r²SCAN+rVV10": 6.68, "PBEsol": 6.95, "RPBE": 6.31, "HSE06": 6.37}, "the_methods": "agree that it costs energy", "spread_eV": 0.64, "spread_%_of_r²SCAN's": 9.7, "moments_in_r²SCAN_μB": {"free F": 1, "the slab that is left": 1.0}}, "trials_in_r²SCAN": [{"kick_eV": 8.113, "outcome": "F comes clear, but would fall back", "after_fs": 66, "steps_calculated": 45, "highest_rise_Å": 2.88, "kinetic_energy_along_the_normal_eV": 0.7, "binding_that_remains_eV": 0.83, "spare_eV": -0.23, "gained_by_changes_of_spin_state_eV": 0.02, "drift_of_the_total_energy_%_of_the_kick": 1.2}, {"kick_eV": 8.559, "outcome": "F leaves", "after_fs": 61, "steps_calculated": 43, "highest_rise_Å": 2.97, "kinetic_energy_along_the_normal_eV": 1.03, "binding_that_remains_eV": 0.82, "spare_eV": 0.16, "gained_by_changes_of_spin_state_eV": 0.02, "drift_of_the_total_energy_%_of_the_kick": 0.6}, {"kick_eV": 9.289, "outcome": "F leaves", "after_fs": 54, "steps_calculated": 42, "highest_rise_Å": 3.01, "kinetic_energy_along_the_normal_eV": 1.62, "binding_that_remains_eV": 0.85, "spare_eV": 0.71, "gained_by_changes_of_spin_state_eV": 0.03, "drift_of_the_total_energy_%_of_the_kick": 0.6}, {"kick_eV": 10.54, "outcome": "F leaves", "after_fs": 47, "steps_calculated": 41, "highest_rise_Å": 3.03, "kinetic_energy_along_the_normal_eV": 2.66, "binding_that_remains_eV": 0.9, "spare_eV": 1.66, "gained_by_changes_of_spin_state_eV": 0.02, "drift_of_the_total_energy_%_of_the_kick": 0.9}], "the_slowest_flight_that_left": {"about": "In r²SCAN, after the kick of 8.559 eV. The rise, the kinetic energy and the pull are along the normal, for the centre of mass of the kicked atoms with any ligands that hung on them, less any that have broken away. Their moment is that within the PAW spheres, which hold only part of it.", "columns": ["fs", "rise_Å", "kinetic_energy_eV", "the_cell's_potential_energy_eV", "pull_back_eV_per_Å", "moment_μB"], "rows": [[6.96, 0.56, 5.42, 1.49, 3.98, 0.0], [13.69, 1.02, 3.73, 3.09, 3.28, 0.0], [22.81, 1.52, 2.38, 4.44, 2.18, 0.0], [34.98, 2.05, 1.52, 5.44, 1.01, 0.29], [48.66, 2.55, 1.17, 5.88, 0.41, 0.42]], "hardest_pull_eV_per_Å": 3.98, "at_a_rise_of_Å": 0.56, "as_F_comes_clear": {"angle_from_the_normal_deg": 48, "kinetic_energy_of_its_sideways_motion_eV": 1.29, "kinetic_energy_of_the_slab_eV": 0.23, "largest_move_of_an_atom_of_the_slab_Å": 0.3}}, "least_energy_of_a_particle_that_could_give_the_kick": {"about": "By the kinematics of one elastic head-on collision, from the r²SCAN threshold. They hold only for one direct hit from behind the atom, as by an electron that has crossed a thin foil, and aren't thresholds for a plasma's ions.", "an_ion_eV": {"He": 14.6, "Ne": 8.38, "Ar": 9.59, "Kr": 13.9, "Xe": 19.0}, "an_electron_keV": 68.0}, "tests_of_the_method": {"The frozen removal energy in r²SCAN on a shifted 2×2 mesh": {"eV": 6.61, "difference_eV": 0.0, "difference_%": 0.0}}, "structure": {"about": "In Å, with atoms counted from 0.", "cell": [[11.97, 0.0, 0.0], [-4.981, 11.115, 0.0], [0.0, 0.0, 24.9]], "symbols": ["F", "F", "F", "F", "F", "F", "F", "F", "F", "F", "F", "F", "F", "F", "F", "F", "F", "F", "Zr", "Zr", "Zr", "O", "O", "O", "Zr", "Zr", "Zr", "Zr", "Zr", "Zr", "F", "F", "F", "Zr", "Zr", "Zr", "F", "F", "F", "O", "O", "O", "O", "O", "O", "O", "O", "O", "O", "O", "O", "O", "O", "O", "O", "O", "O", "Zr", "Zr", "Zr", "O", "O", "O", "Zr", "Zr", "Zr", "Zr", "Zr", "Zr", "O", "O", "O", "Zr", "Zr", "Zr", "O", "O", "O", "O", "O", "O", "O", "O", "O", "O", "O", "O", "O", "O", "O", "O", "O", "O", "F", "F", "F", "Zr", "Zr", "Zr", "F", "F", "F", "Zr", "Zr", "Zr", "Zr", "Zr", "Zr", "O", "O", "O", "Zr", "Zr", "Zr", "F", "F", "F", "F", "F", "F", "F", "F", "F", "F", "F", "F", "F", "F", "F", "F", "F", "F"], "positions": [[-1.879, 9.416, 2.0], [3.769, 5.708, 2.004], [9.416, 1.998, 2.005], [0.907, 5.067, 2.582], [7.224, 8.771, 2.582], [6.556, 1.361, 2.582], [2.499, 2.95, 2.812], [8.82, 6.657, 2.812], [3.168, 10.36, 2.813], [-0.054, 2.424, 2.918], [0.618, 9.832, 2.919], [6.268, 6.127, 2.92], [7.983, 3.722, 3.116], [1.662, 0.015, 3.116], [2.332, 7.427, 3.116], [5.018, 4.027, 3.456], [-0.633, 7.733, 3.457], [10.669, 0.321, 3.457], [-1.568, 9.925, 3.79], [9.733, 2.516, 3.792], [4.082, 6.22, 3.792], [-1.375, 4.358, 3.854], [4.276, 0.652, 3.855], [4.945, 8.062, 3.856], [0.73, 3.923, 4.081], [7.05, 7.628, 4.082], [6.382, 0.217, 4.083], [3.832, 2.529, 4.253], [-1.818, 6.235, 4.253], [4.502, 9.94, 4.254], [2.77, 4.612, 4.528], [-2.88, 8.319, 4.529], [8.421, 0.907, 4.529], [1.165, 7.793, 4.724], [6.815, 4.087, 4.724], [0.496, 0.382, 4.725], [1.828, 2.098, 4.913], [8.149, 5.802, 4.914], [2.499, 9.507, 4.915], [0.273, 5.912, 4.964], [5.924, 2.207, 4.965], [6.593, 9.616, 4.966], [-0.662, 2.122, 5.224], [0.008, 9.532, 5.225], [5.658, 5.827, 5.225], [8.57, 3.279, 5.473], [2.92, 6.984, 5.473], [-2.73, 10.69, 5.473], [4.519, 10.374, 6.207], [-1.801, 6.669, 6.206], [3.85, 2.964, 6.206], [1.004, 3.945, 6.524], [7.324, 7.65, 6.524], [6.655, 0.24, 6.524], [0.896, 7.701, 6.846], [6.547, 3.996, 6.846], [0.227, 0.291, 6.847], [5.557, 2.023, 7.133], [6.227, 9.432, 7.133], [-0.093, 5.728, 7.133], [4.92, 7.872, 7.328], [4.251, 0.462, 7.329], [-1.4, 4.168, 7.329], [0.384, 9.773, 7.35], [6.034, 6.068, 7.351], [-0.286, 2.363, 7.35], [8.606, 3.54, 7.556], [-2.695, 10.95, 7.556], [2.955, 7.245, 7.556], [-1.582, 9.147, 7.569], [9.718, 1.737, 7.569], [4.068, 5.441, 7.569], [8.419, 0.177, 7.763], [2.768, 3.882, 7.762], [-2.882, 7.587, 7.763], [2.446, 9.319, 8.055], [1.777, 1.909, 8.055], [8.097, 5.614, 8.056], [-3.982, 9.368, 8.378], [7.319, 1.958, 8.378], [1.668, 5.663, 8.378], [5.148, 10.347, 8.698], [4.479, 2.937, 8.697], [-1.171, 6.642, 8.697], [0.408, 10.025, 9.425], [-0.262, 2.615, 9.424], [6.058, 6.32, 9.425], [8.979, 3.786, 9.684], [2.659, 0.082, 9.684], [3.328, 7.491, 9.684], [3.072, 11.108, 9.926], [-3.247, 7.403, 9.927], [2.403, 3.698, 9.926], [0.18, 0.096, 9.996], [6.499, 3.802, 9.995], [0.849, 7.506, 9.995], [2.176, 9.232, 10.165], [7.826, 5.527, 10.166], [1.506, 1.822, 10.165], [6.226, 8.677, 10.385], [5.556, 1.267, 10.384], [-0.094, 4.973, 10.384], [5.165, 10.779, 10.645], [4.495, 3.368, 10.644], [-1.155, 7.074, 10.645], [-3.704, 9.382, 10.835], [7.596, 1.972, 10.834], [1.946, 5.677, 10.833], [9.704, 1.542, 11.049], [-1.597, 8.952, 11.049], [4.053, 5.247, 11.049], [-1.418, 3.389, 11.143], [4.901, 7.094, 11.144], [-0.749, 10.799, 11.144], [3.975, 9.285, 11.451], [3.305, 1.876, 11.451], [-2.345, 5.581, 11.451], [0.336, 2.183, 11.783], [1.005, 9.593, 11.784], [6.655, 5.888, 11.784], [8.402, 3.463, 12.008], [-2.899, 10.873, 12.009], [2.751, 7.168, 12.008], [6.517, 10.335, 12.082], [5.847, 2.925, 12.082], [0.198, 6.63, 12.082], [8.123, 8.218, 12.334], [7.452, 0.808, 12.333], [1.802, 4.513, 12.332], [5.228, 7.605, 12.941], [-1.091, 3.901, 12.94], [4.559, 0.197, 12.94]], "held_atoms": [0, 1, 2, 3, 4, 5, 6, 7, 8, 9, 10, 11, 12, 13, 14, 15, 16, 17, 18, 19, 20, 21, 22, 23, 24, 25, 26, 27, 28, 29, 30, 31, 32, 33, 34, 35, 36, 37, 38, 39, 40, 41, 42, 43, 44, 45, 46, 47], "kicked_atoms": [129], "direction_of_the_kick": [-0.258, -0.335, 0.906], "moves_of_over_0.2_Å_by_the_end_of_the_trial_at_8.559_eV": {"F 114": [0.13, -0.07, 0.16], "F 119": [-0.06, 0.24, 0.17], "F 129": [-1.41, -1.92, 2.97]}}, "run_times": ["r²SCAN relaxation in VASP (132 atoms): 714 s on 32 vCPUs (Intel Xeon).", "single point in VASP (r²SCAN), 8 runs (131 to 132 atoms): 193 to 4,665 s each on 32 vCPUs (AMD EPYC, Intel Xeon).", "single points of a free atom or molecule in VASP, in several spin states (r²SCAN) (1 atoms): 45 s on 16 vCPUs (AMD EPYC).", "a leg of a r²SCAN trajectory in VASP, 13 runs (132 atoms): 2,628 to 6,847 s each on 32 vCPUs (AMD EPYC, Intel Xeon).", "single points in VASP (r²SCAN, r²SCAN+rVV10, PBEsol, RPBE), 2 runs (131 to 132 atoms): 331 to 1,698 s each on 32 vCPUs (AMD EPYC, Intel Xeon).", "single points of a free atom or molecule in VASP, in several spin states (r²SCAN, r²SCAN+rVV10, PBEsol, RPBE) (1 atoms): 59 s on 16 vCPUs (AMD EPYC).", "r²SCAN single point in VASP, with Bader's charges by critic2 (132 atoms): 221 s on 32 vCPUs (Intel Xeon).", "single points in VASP (r²SCAN, HSE06), 2 runs (131 to 132 atoms): 1,382 to 3,944 s each on 32 vCPUs (Intel Xeon).", "single points of a free atom or molecule in VASP, in several spin states (r²SCAN, HSE06) (1 atoms): 47 s on 16 vCPUs (AMD EPYC)."]}